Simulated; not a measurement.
{"formula": "Nb3OBr7", "space_group": "P3m1", "property": "band gap", "method": {"name": "HSE06, without phonons or spin–orbit coupling, but for the values that name the coupling", "program": "dft", "known_error": "We have no test on such crystals, and in our tests on other compounds of early transition metals HSE06 was usually wider than the measured gap, mostly an edge of absorption, by 0.4 to 1.0 eV."}, "notes": ["HSE06's band edges were sought on its k-mesh, at points where the ground state's bands lie at or near their edges, and where its own levels pointed to a narrower gap. So a place that symmetry doesn't fix is usually taken from those bands, and is only rough.", "Coordinates of k are in the reciprocal axes of the conventional cell."], "values": {"band_gap_eV": 1.54, "gap_type": "indirect, but nearly direct", "valence_top_at": "near k = (0.29, 0, 0.12)", "conduction_bottom_at": "Γ", "least_direct_gap_eV": 1.55, "least_direct_gap_at": "Γ", "band_gap_with_spin_orbit_eV": 1.53}, "structure": {"cell": {"a": 7.012, "c": 6.268}, "sites": [["Nb", "3d", 0.1301, 0.8699, 0], ["O", "1a", 0, 0, 0.2131], ["Br", "1b", "1/3", "2/3", 0.7851], ["Br", "3d", 0.5031, 0.4969, 0.2366], ["Br", "3d", 0.8299, 0.1701, 0.726]], "relaxed_in": "r²SCAN+rVV10", "starting_structure": "a calculated one from the Open Quantum Materials Database"}, "ground_state": {"method": "r²SCAN+rVV10", "program": "dft", "energy_above_hull_meV_per_atom": 75, "band_gap_eV": 0.87, "magnetic_order": "none"}, "notes_on_the_results": {"notes": ["The gap with spin–orbit coupling is HSE06's, less the 0.01 eV that the coupling takes from the gap in r²SCAN on this structure."]}, "run_times": {"this_property": ["HSE06 single point with band energies (11 atoms, 80 k-points, bands at 7 k-points): 66 s on 16 vCPUs (Intel Xeon).", "r²SCAN single point, 2 runs (11 atoms): 8 s (48 k-points) and 10 s (162 k-points) on 4 vCPUs.", "r²SCAN single point with band energies (11 atoms, 5×5×5 k-mesh, bands at 75 k-points): 13 s on 16 vCPUs (Intel Xeon).", "r²SCAN single point with band energies (11 atoms, 5×5×5 k-mesh, bands at 14 k-points): 12 s on 4 vCPUs (Intel Xeon).", "r²SCAN+SOC single point with band energies (11 atoms, 80 k-points, with a search for the band edges over many further k-points): 22 s on 16 vCPUs (Intel Xeon).", "Together these used 29 vCPU-minutes.", "Of these, the runs added for a study of the band edges with spin–orbit coupling (methods run: r²SCAN, r²SCAN+SOC) used 11 vCPU-minutes.", "A calculation may also rest on runs that weren't added for it."]}}